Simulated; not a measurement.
{"material": "Pm-3m MgPd(110) on I4/mcm Zr₂Ni(211)", "family": "joints between two conductors", "design": {"substrate": "Zr2Ni", "film": "MgPd", "fit": 1}, "method": "One abrupt interface between two stoichiometric slabs in vacuum, at 0 K, with the film strained to the substrate. Indices are on the axes of each space group's standard setting. Each crystal was relaxed beforehand in r²SCAN+rVV10 in VASP. The learned potential PET-MAD ranked its faces and endings, and with D3 chose the arrangement, and but for magnetic metals and some other magnets set the film's thinning and inner displacements and each slab's far face, which DFT holds as they are. r²SCAN+rVV10 in our DFT code (PAW, 480 eV, dipole correction) relaxed up to 6 Å on each side of the interface, and the same atoms of each slab alone, for up to three pairs of endings. The values are those of the pair with the highest work of separation less the cost of its two cuts, which is the potential's less what the bare slabs gain in DFT.", "check_against_measurements": {"summary": "The works were compared with published values for 30 pairs. The 6 pairs of solid elements, whose values rest on estimated surface energies, were 0.27 J/m² off (root mean square), but the 24 of a metal on a carbide, nitride or boride, mostly measured as liquid drops and then raised by 28% (the median by which the solid metals' calculated surface energies exceed their liquids' measured surface tensions), were 1.3 J/m² too high on average, and their differences hardly beat predicting none (1.15 against 1.26 J/m²). The work functions of 41 faces, nearly all of elements, were 0.31 eV off, and 0.11 eV too low on average. Works between other compounds, and the distance, are unchecked. About a fifth of the library was added after this comparison: most of its magnets, ordered alloys and semimetals, every crystal of over 24 atoms, and those with Pr, Nd or a noble gas.", "properties": {"work of separation": {"bar": "missed, with an error in a change of 1.18 J/m², against a bar of 0.45 and 1.44 for predicting no change", "least_change_taken_as_resolved": "1.45 J/m²"}, "contact potential": {"bar": "missed, with an error in a change of 0.41 eV, against a bar of 0.30 and 0.82 for predicting no change", "least_change_taken_as_resolved": "0.45 eV"}}}, "warnings": ["Nothing tests how far the two crystals would react in time, or whether this interface could be grown. Other faces, endings or oxygen contents can give very different values."], "substrate": {"formula": "Zr2Ni", "space_group": "I4/mcm", "lattice_lengths_A": [6.451, 6.451, 5.235], "face": "(211)", "cells_in_the_ending": 1, "outer_planes_before_relaxing": "ZrNi, Zr₂ at 0.6 Å, ZrNi at 1.2 Å, ZrNi at 2.6 Å", "on_the_relaxed_bare_face": "each element's outermost atom lies at a depth of 0.0 Å for Ni and 0.2 Å for Zr", "bare_work_function_eV": 3.99}, "film": {"formula": "MgPd", "space_group": "Pm-3m", "lattice_lengths_A": [3.142, 3.142, 3.142], "face": "(110)", "cells_in_the_ending": 1, "outer_planes_before_relaxing": "MgPd, MgPd at 2.2 Å", "on_the_relaxed_bare_face": "each element's outermost atom lies at a depth of 0.0 Å for Mg and 0.3 Å for Pd", "note": "The lattice lengths are the unstrained crystal's, and the bare levels the strained film's.", "bare_work_function_eV": 4.17}, "fit": "6 cells of MgPd(110) on 2 of Zr₂Ni(211), with [1-10] along [11-3], in 86.2 Å² and 132 atoms; the film is strained by +2.2% and +0.7% in the plane and −0.8% along its normal", "values": {"work_of_separation_J_per_m2": 2.97, "shortest_distance_across_A": 2.53, "contact_potential_eV": 0.17}, "standard_errors": {}, "definitions": {"work_of_separation_J_per_m2": "The energy to part the interface into two relaxed slabs, with the film still strained.", "shortest_distance_across_A": "The shortest distance between an atom of the substrate and one of the film.", "contact_potential_eV": "The film's work function less the substrate's, on the bare faces that join."}, "search": ["the learned potential PET-MAD, with D3's dispersion, relaxed 30 placings of 3 pairs of endings, and has a work of separation of 3.16 J/m² for this one", "Zr₂Ni ends, before relaxing and in one cell of its face, in ZrNi, Zr₂ at 0.6 Å, ZrNi at 1.2 Å, ZrNi at 2.6 Å", "MgPd ends, before relaxing and in one cell of its face, in MgPd, MgPd at 2.2 Å"], "other_endings": ["in the same DFT with Zr₂Ni ending in Zr, Zr₂ at 0.4 Å, ZrNi at 0.9 Å, ZrNi at 2.4 Å, which ranks 0.26 J/m² behind: contact potential +0.48 eV and work of separation 2.87 J/m², with a bare work function of 3.69 eV for Zr₂Ni and Pd–Ni nearest across (its joined cell's furthest atom, of Pd, moved 1.67 Å; less sure, for a rearranged joined cell and the start of a reaction or of mixing)", "in the same DFT with Zr₂Ni ending in Ni, ZrNi at 1.4 Å, Zr₂ at 1.9 Å, ZrNi at 2.4 Å, which ranks 0.46 J/m² behind: contact potential +0.08 eV and work of separation 2.68 J/m², with a bare work function of 4.09 eV for Zr₂Ni and Mg–Ni nearest across (its joined cell's furthest atom, of Pd, moved 1.55 Å; less sure, for a rearranged joined cell)"], "bonding": "shortest distance across 2.53 Å (Pd–Ni, the film's atom first); contacts within 1.17 times their covalent radii and 0.7 Å of both atoms' shortest: Pd–Ni 5.8 per nm² at 2.53–2.88 Å, Mg–Ni 5.8 per nm² at 2.55–3.00 Å, Pd–Zr 13.9 per nm² at 2.65–3.26 Å, Mg–Zr 15.1 per nm² at 2.90–3.56 Å", "structure": {"cell_A": [[3.908, 8.197, 0.0], [-10.518, 0.0, 0.0], [0.0, 0.0, 38.4]], "symbols": "Ni Zr Zr Zr Zr Ni Ni Zr Zr Zr Zr Ni Ni Zr Zr Zr Zr Ni Ni Zr Zr Zr Zr Ni Ni Zr Zr Zr Zr Ni Ni Zr Zr Zr Zr Ni Ni Zr Zr Zr Zr Ni Ni Zr Zr Zr Zr Ni Ni Zr Zr Zr Zr Ni Ni Zr Zr Zr Zr Ni Mg Pd Mg Pd Mg Pd Mg Pd Mg Pd Mg Pd Mg Pd Mg Pd Mg Pd Mg Pd Mg Pd Mg Pd Mg Pd Mg Pd Mg Pd Mg Pd Mg Pd Mg Pd Mg Pd Mg Pd Mg Pd Mg Pd Mg Pd Mg Pd Mg Pd Mg Pd Mg Pd Mg Pd Mg Pd Mg Pd Mg Pd Mg Pd Mg Pd Mg Pd Mg Pd Mg Pd", "substrate_atoms": 60, "positions_from_the_learned_potential_A": [[-3.36, 7.77, 7.14], [-4.62, 3.44, 7.32], [-2.08, 5.47, 7.65], [-4.64, 0.08, 7.64], [-2.06, 2.17, 8.05], [-4.75, 5.89, 8.14], [-0.73, 4.05, 9.47], [-3.33, 7.82, 9.67], [-4.62, 1.71, 10.06], [-3.36, 4.48, 10.14], [-5.99, 6.6, 10.52], [-2.0, 2.17, 10.76], [-3.3, 0.29, 12.02], [-0.67, 4.07, 12.24], [-3.33, 6.17, 12.64], [-0.68, 0.73, 12.68], [-3.33, 2.83, 13.07], [-5.97, 6.61, 13.3], [-2.0, 4.73, 14.57], [-3.28, 0.32, 14.82], [-0.65, 2.42, 15.14], [-4.65, 5.2, 15.24], [-2.03, 7.28, 15.63], [-3.23, 2.85, 15.82], [-4.55, 0.96, 17.15], [-1.9, 4.79, 17.34], [-4.59, 6.81, 17.72], [-1.91, 1.53, 17.8], [-4.51, 3.45, 17.96], [-2.02, 7.41, 18.29], [1.9, 7.77, 7.14], [0.64, 3.44, 7.32], [-7.34, 5.47, 7.65], [-9.9, 0.08, 7.64], [-7.32, 2.17, 8.05], [0.5, 5.89, 8.14], [-5.99, 4.05, 9.47], [1.93, 7.82, 9.67], [0.64, 1.71, 10.06], [1.9, 4.48, 10.14], [-0.73, 6.6, 10.52], [-7.26, 2.17, 10.76], [-8.56, 0.29, 12.02], [-5.93, 4.07, 12.24], [1.93, 6.17, 12.64], [-5.93, 0.73, 12.68], [-8.59, 2.83, 13.07], [-0.7, 6.62, 13.29], [-7.26, 4.73, 14.6], [-8.54, 0.31, 14.79], [-5.9, 2.43, 15.15], [0.62, 5.21, 15.23], [3.22, 7.26, 15.66], [-8.48, 2.86, 15.8], [-9.82, 0.94, 17.11], [-7.16, 4.8, 17.54], [0.58, 6.78, 17.85], [-7.18, 1.44, 17.71], [0.75, 3.44, 17.83], [3.2, 7.45, 18.29], [-9.01, 0.63, 31.26], [3.02, 7.46, 31.06], [-6.07, 6.78, 28.98], [0.08, 1.31, 29.02], [-9.01, 0.63, 26.82], [3.02, 7.46, 26.82], [-6.05, 6.78, 24.66], [0.09, 1.32, 24.62], [-9.01, 0.67, 22.38], [3.05, 7.47, 22.57], [-6.1, 6.77, 20.4], [0.21, 1.36, 19.85], [-7.05, 4.73, 31.26], [1.06, 3.36, 31.06], [-8.03, 2.68, 28.98], [2.04, 5.41, 29.02], [-7.05, 4.73, 26.82], [1.06, 3.36, 26.82], [-8.01, 2.67, 24.63], [2.05, 5.42, 24.66], [-7.07, 4.76, 22.46], [1.07, 3.39, 22.49], [-8.01, 2.8, 20.33], [2.01, 5.47, 20.03], [-1.34, 2.0, 31.26], [-3.75, 0.63, 31.06], [1.59, 8.14, 28.98], [-2.77, 2.68, 29.02], [-1.34, 1.99, 26.82], [-3.75, 0.63, 26.82], [1.58, 8.16, 24.65], [-2.77, 2.69, 24.61], [-1.31, 2.01, 22.38], [-3.75, 0.65, 22.44], [1.7, 8.17, 20.42], [-2.76, 2.77, 20.11], [0.61, 6.1, 31.26], [-1.79, 4.73, 31.06], [-0.36, 4.04, 28.98], [-0.82, 6.78, 29.02], [0.61, 6.09, 26.82], [-1.79, 4.73, 26.82], [-0.37, 4.05, 24.65], [-0.83, 6.79, 24.63], [0.66, 6.09, 22.48], [-1.82, 4.77, 22.52], [-0.44, 4.08, 20.38], [-0.7, 6.71, 20.32], [-4.2, 3.36, 31.26], [-6.6, 2.0, 31.06], [-5.17, 1.31, 28.98], [-5.62, 4.04, 29.02], [-4.2, 3.36, 26.82], [-6.6, 1.99, 26.82], [-5.17, 1.32, 24.62], [-5.61, 4.04, 24.62], [-4.18, 3.36, 22.38], [-6.56, 2.02, 22.41], [-5.07, 1.21, 20.11], [-5.69, 4.11, 20.23], [-2.24, 7.46, 31.26], [-4.65, 6.09, 31.06], [-3.22, 5.41, 28.98], [-3.67, 8.14, 29.02], [-2.24, 7.46, 26.82], [-4.65, 6.09, 26.82], [-3.22, 5.42, 24.66], [-3.66, 8.15, 24.6], [-2.26, 7.5, 22.39], [-4.63, 6.09, 22.48], [-3.19, 5.5, 20.22], [-7.63, 0.03, 20.14]], "relaxed_positions_A": [[-3.36, 7.77, 7.14], [-4.62, 3.44, 7.32], [-2.08, 5.47, 7.65], [-4.64, 0.08, 7.64], [-2.06, 2.17, 8.05], [-4.75, 5.89, 8.14], [-0.73, 4.05, 9.47], [-3.33, 7.82, 9.67], [-4.62, 1.71, 10.06], [-3.36, 4.48, 10.14], [-5.99, 6.6, 10.52], [-2.0, 2.17, 10.76], [-3.3, 0.29, 12.02], [-0.67, 4.07, 12.24], [-3.33, 6.17, 12.64], [-0.68, 0.73, 12.68], [-3.33, 2.83, 13.07], [-5.96, 6.61, 13.29], [-1.99, 4.74, 14.56], [-3.29, 0.32, 14.8], [-0.64, 2.39, 15.11], [-4.64, 5.19, 15.21], [-2.03, 7.26, 15.58], [-3.24, 2.84, 15.81], [-4.54, 0.97, 17.16], [-1.92, 4.76, 17.33], [-4.59, 6.8, 17.7], [-1.94, 1.49, 17.75], [-4.54, 3.46, 17.91], [-2.04, 7.4, 18.28], [1.9, 7.77, 7.14], [0.64, 3.44, 7.32], [-7.34, 5.47, 7.65], [-9.9, 0.08, 7.64], [-7.32, 2.17, 8.05], [0.5, 5.89, 8.14], [-5.99, 4.05, 9.47], [1.93, 7.82, 9.67], [0.64, 1.71, 10.06], [1.9, 4.48, 10.14], [-0.73, 6.6, 10.52], [-7.26, 2.17, 10.76], [-8.56, 0.29, 12.02], [-5.93, 4.07, 12.24], [1.93, 6.17, 12.64], [-5.93, 0.73, 12.68], [-8.59, 2.83, 13.07], [-0.7, 6.61, 13.28], [-7.26, 4.73, 14.59], [-8.55, 0.3, 14.78], [-5.9, 2.41, 15.15], [0.63, 5.2, 15.21], [3.21, 7.24, 15.61], [-8.49, 2.84, 15.78], [-9.83, 0.93, 17.11], [-7.2, 4.78, 17.49], [0.56, 6.76, 17.81], [-7.22, 1.39, 17.69], [0.71, 3.45, 17.82], [3.17, 7.43, 18.27], [-9.0, 0.64, 31.31], [3.03, 7.47, 31.11], [-6.06, 6.78, 29.03], [0.1, 1.32, 29.06], [-8.99, 0.63, 26.86], [3.03, 7.46, 26.86], [-6.04, 6.79, 24.69], [0.1, 1.33, 24.64], [-9.01, 0.67, 22.39], [3.05, 7.46, 22.57], [-6.08, 6.77, 20.38], [0.23, 1.31, 19.79], [-7.04, 4.74, 31.31], [1.07, 3.37, 31.11], [-8.02, 2.68, 29.03], [2.05, 5.42, 29.06], [-7.04, 4.73, 26.86], [1.07, 3.37, 26.86], [-8.0, 2.68, 24.65], [2.06, 5.42, 24.68], [-7.06, 4.75, 22.46], [1.08, 3.39, 22.51], [-8.02, 2.78, 20.32], [2.0, 5.47, 20.03], [-1.33, 2.0, 31.31], [-3.74, 0.64, 31.11], [1.6, 8.15, 29.03], [-2.76, 2.68, 29.06], [-1.33, 2.0, 26.86], [-3.74, 0.63, 26.86], [1.59, 8.17, 24.67], [-2.76, 2.69, 24.64], [-1.3, 2.01, 22.38], [-3.74, 0.64, 22.46], [1.69, 8.16, 20.4], [-2.73, 2.76, 20.05], [0.62, 6.1, 31.31], [-1.78, 4.73, 31.11], [-0.35, 4.05, 29.03], [-0.8, 6.78, 29.06], [0.62, 6.1, 26.86], [-1.78, 4.73, 26.86], [-0.36, 4.05, 24.67], [-0.81, 6.8, 24.67], [0.65, 6.1, 22.49], [-1.82, 4.77, 22.54], [-0.44, 4.07, 20.41], [-0.71, 6.69, 20.31], [-4.19, 3.37, 31.31], [-6.59, 2.0, 31.11], [-5.16, 1.32, 29.03], [-5.61, 4.05, 29.06], [-4.19, 3.37, 26.86], [-6.59, 2.0, 26.86], [-5.16, 1.33, 24.65], [-5.6, 4.05, 24.65], [-4.17, 3.36, 22.36], [-6.55, 2.01, 22.42], [-5.06, 1.21, 20.1], [-5.71, 4.11, 20.21], [-2.23, 7.47, 31.31], [-4.64, 6.1, 31.11], [-3.21, 5.42, 29.03], [-3.66, 8.15, 29.06], [-2.23, 7.46, 26.86], [-4.64, 6.1, 26.86], [-3.22, 5.42, 24.68], [-3.66, 8.16, 24.64], [-2.24, 7.49, 22.42], [-4.63, 6.1, 22.5], [-3.2, 5.47, 20.23], [-7.6, 0.01, 20.17]], "largest_force_eV_per_A": 0.017}, "run_times": ["structure search with the learned potential PET-MAD and D3 (132 atoms): 185 s on 16 vCPUs (AMD EPYC).", "r²SCAN+rVV10 relaxation of a slab in our DFT code, 7 runs (60 to 132 atoms): 48 to 361 s each on 16 vCPUs (AMD EPYC).", "r²SCAN+rVV10 single point of a slab in our DFT code, 7 runs (60 to 132 atoms): 66 to 448 s each on 16 vCPUs (AMD EPYC)."]}